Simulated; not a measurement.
{"formula": "Gd3O4Br", "space_group": "Cmcm", "property": "altermagnetism and spin splitting", "method": {"name": "r²SCAN", "program": "dft", "known_error": "Its classing of a given order agreed with a second analysis for all 137 antiferromagnets in our tests, so it is as sure as the calculated order and structure."}, "notes": ["The remaining notes are on the crystal's structure and ground state.", "The gap in r²SCAN is typically 20 to 30% too narrow, by our tests.", "r²SCAN can choose the wrong magnetic order, or give one to a crystal that really has none."], "values": {"is_altermagnet": false, "largest_spin_moment_within_a_sphere_μB": 6.84, "best_other_order_less_best_altermagnet_meV_per_magnetic_atom": -2.4}, "structure": {"cell": {"a": 4.108, "b": 11.934, "c": 11.815}, "sites": [["Gd", "4c", 0, 0.3807, 0.25], ["Gd", "8f", 0, 0.3168, 0.6025], ["O", "4c", 0, 0.5652, 0.25], ["O", "4c", 0, 0.8053, 0.25], ["O", "8f", 0, 0.2692, 0.09], ["Br", "4a", 0, 0, 0]], "relaxed_in": "r²SCAN", "starting_structure": "a calculated one, made by putting other elements into a structure from the Materials Project or the Crystallography Open Database and relaxing it with the learned potential PET-OMat"}, "ground_state": {"method": "r²SCAN", "program": "dft", "energy_above_hull_meV_per_atom": 0, "magnetic_order": "antiferromagnetic"}, "notes_on_the_results": {"notes": ["In the calculated order, spins are parallel out to 3.48 Å, and opposed in all of the Gd2–Gd2 pairs at 3.55 Å and in all of the Gd1–Gd2 pairs at 3.58 Å. An element's sites are numbered as they come in the structure. The real crystal's pattern can be another.", "It isn't an altermagnet, since an inversion takes one spin's atoms to the other's, which makes the two spins' bands the same at every k-point. Of the orders that were searched, the best altermagnet lies 2.4 meV per Gd higher. That compares the best order of each sort on the structure and k-points of the search's rougher runs, and so leaves out what each gains by relaxing."]}}